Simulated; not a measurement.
{"formula": "C11H20AuClN2", "space_group": "C2/c", "property": "orbital make-up of the electronic states", "method": {"name": "r²SCAN+rVV10, with Löwdin's projections of the states", "program": "our DFT code", "known_error": "In our tests on 61 crystals, our DFT code and VASP agreed within 0.05 eV on a centre and 1 point on a share nine times in ten, but another choice of orbitals often changes a share by 10 to 60% of itself, and typically moves a centre by 0.1 eV, or by 0.3 for an early metal's d and 0.7 for a metal's p."}, "notes": ["Our DFT code projects the states on free atoms' orbitals, made orthogonal by Löwdin's method, and our own script averages over energy, so counts and shares are approximate.", "A shell's centre is the mean energy of the middle 80% of its filled states, over all its element's atoms, and its marks are the means around their 10% and 90% points. Its count includes its share of the bonds, so a formally empty shell has one too.", "Energies are from the valence-band top, and states are counted down to −12 eV. A shell may have gaps between its marks, so its centre is a mean and needn't be a level. Weight in a distant band can pull a mark far out, and the centre too.", "The shares of the highest filled and the lowest empty state are means over any states that are degenerate with them. Those within 0.3 eV can differ, since a flatter band nearby can outweigh that state.", "The rest of the states lies in shells that aren't named, such as most elements' outer s, or in no orbital, as between the atoms. Most metals' empty p shells aren't projected on, so their neighbours' counts and shares take in part of that weight.", "These states are calculated without spin–orbit coupling, which would split Au 5d.", "The remaining notes are on the crystal's structure and ground state.", "In a crystal of molecules, the gap in r²SCAN+rVV10 was typically 35 to 45% narrower than by G₀W₀ in our tests.", "With spin–orbit coupling a gap in r²SCAN+rVV10 is usually too narrow, so it needn't be nearer the real one than the gap without."], "caution": "Some of these results are doubtful; see the notes after them.", "values": {"filled_shells": {"N 2p": {"electrons_per_atom": 3.3, "centre_eV": -5.87, "lower_mark_eV": -10.8, "upper_mark_eV": -1.6}, "H 1s": {"electrons_per_atom": 0.6, "centre_eV": -4.58, "lower_mark_eV": -8.1, "upper_mark_eV": -2.9}, "Au 5d": {"electrons_per_atom": 9.5, "centre_eV": -1.9, "lower_mark_eV": -4.1, "upper_mark_eV": -0.5}, "C 2p": {"electrons_per_atom": 2.9, "centre_eV": -4.45, "lower_mark_eV": -7.7, "upper_mark_eV": -1.8}, "Cl 3p": {"electrons_per_atom": 5.6, "centre_eV": -1.63, "lower_mark_eV": -3.9, "upper_mark_eV": -0.4}}, "shares_within_0.3_eV_of_the_valence_band_top_percent": {"C 2p": 48, "Au 5d": 22, "Cl 3p": 19, "N 2p": 9, "H 1s": 1, "the rest": 1}, "shares_within_0.3_eV_of_the_conduction_band_bottom_percent": {"C 2p": 43, "N 2p": 22, "H 1s": 7, "Au 5d": 2, "Cl 3p": 1, "the rest": 24}, "shares_of_the_highest_filled_state_percent": {"C 2p": 49, "Au 5d": 21, "Cl 3p": 20, "N 2p": 8, "H 1s": 1, "the rest": 1}, "shares_of_the_lowest_empty_state_percent": {"C 2p": 42, "N 2p": 20, "H 1s": 9, "Au 5d": 2, "Cl 3p": 1, "the rest": 25}}, "structure": {"cell": {"a": 11.078, "b": 11.482, "c": 10.764, "beta": 106.64}, "sites": [["N", "8f", 0.09, 0.0257, 0.3243], ["H", "8f", 0.1127, 0.2125, 0.3431], ["H", "8f", 0.1102, 0.0177, 0.0752], ["H", "8f", 0.1083, 0.1532, 0.9948], ["H", "8f", 0.1295, 0.3828, 0.0581], ["H", "8f", 0.1311, 0.4385, 0.4436], ["H", "8f", 0.1894, 0.4496, 0.2117], ["H", "8f", 0.1855, 0.359, 0.5895], ["H", "8f", 0.2331, 0.1496, 0.532], ["H", "8f", 0.2488, 0.1039, 0.1087], ["H", "8f", 0.2335, 0.1744, 0.8299], ["Au", "4e", 0, 0.7817, 0.25], ["C", "4e", 0, 0.9543, 0.25], ["C", "8f", 0.0562, 0.1402, 0.2964], ["C", "8f", 0.1651, 0.0764, 0.0328], ["C", "8f", 0.2062, 0.0141, 0.9265], ["C", "8f", 0.2156, 0.4058, 0.1334], ["C", "8f", 0.2154, 0.4076, 0.5162], ["Cl", "4e", 0, 0.5825, 0.25]], "relaxed_in": "r²SCAN+rVV10", "starting_structure": "a measured one from the Crystallography Open Database"}, "ground_state": {"method": "r²SCAN+rVV10", "program": "our DFT code", "energy_above_hull_meV_per_atom": 125, "magnetic_order": "none"}, "notes_on_the_results": {"notes": ["What a shell has below the lowest energy that is counted, as in the 2s bands of N, O and F, is left out, so its count can be short. That limit may run through a band here, so the marks and centres of N 2p may depend on it."]}, "run_times": {"this_property": ["Our DFT code, r²SCAN+rVV10 single point with density of states (70 atoms, 48 k-points, 294-point k-mesh for the density of states): 94 s on 16 vCPUs (AMD EPYC)."]}}